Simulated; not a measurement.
{"formula": "Mg3Sb2", "space_group": "P-3m1", "property": "point defect", "of": {"defect": "interstitial Li"}, "method": {"name": "r²SCAN+rVV10 supercell at one k-point, searched from several starting structures in PBEsol, corrected for its size, and set against HSE06's band edges", "program": "VASP 6.6.1, with our DFT code for the band edges and the permittivity, and pydefect 0.10.1 for the correction", "known_error": "This sort of defect wasn't checked systematically, but donors' levels deeper than 0.1 eV were 0.4 eV from measured ones on average, and anion vacancies' 0.6 eV; formation energies were 0.5 eV off for Schottky and Frenkel pairs, nearly all in halides, and a like calculation of neutral oxygen vacancies was 0.8 eV off."}, "notes": ["Charges from +1 to −1 were calculated, in a supercell of 50 atoms whose images lie 10.7 Å apart. There, at one mean-value k-point, away from Γ, VASP relaxed eight defect structures with PBEsol, and then, with r²SCAN+rVV10, the best at each charge that the defect held. A relaxation stops, often at its first step in the second functional, once it is predicted to gain under 4 meV more in the first or 8 meV in the second, and that gain is counted. One that runs out of steps may have up to 50 meV left. The size correction (after Kumagai and Oba) uses a static permittivity of 25 to 27 by axis.", "Only its likeliest places were calculated, so a lower one may have been missed. Only the nearest neighbours are listed, so longer bonds may be left out.", "The remaining notes are on the crystal's structure and ground state.", "A real form can lie above another if it is made at high pressure or temperature. DFT can also misrank two forms, as r²SCAN puts rutile above anatase, and hcp Co above bcc.", "Without spin–orbit coupling, a narrow gap in r²SCAN+rVV10 of a compound of Sb, Te, Hg or Tl can be too wide as well as too narrow.", "With spin–orbit coupling a gap in r²SCAN+rVV10 is usually too narrow, so it needn't be nearer the real one than the gap without."], "caution": "The crystal's structure or ground state is in some doubt; see the notes after the results.", "values": {"host_band_gap_eV": 0.62, "stable_charges": [1, 0], "transition_levels": [{"charges": "+1/0", "above_valence_band_eV": 0.62, "below_conduction_band_eV": 0.0, "kind": "shallow donor"}], "formation_energy_with_fermi_level_at_valence_band_top_eV": {"+1": 0.21, "0": 0.83}, "formation_energy_with_fermi_level_in_mid_gap_eV": 0.52, "growth_for_these_energies": {"favours_the_defect": "most", "chemical_potentials_from_elements_at_0_K_eV": {"Li": -0.84}, "in_equilibrium_with": ["elemental Mg", "solid LiMgSb from the Materials Project"]}}, "structure": {"cell": {"a": 4.554, "c": 7.216}, "sites": [["Mg", "1a", 0, 0, 0], ["Mg", "2d", "1/3", "2/3", 0.3666], ["Sb", "2d", "1/3", "2/3", 0.7721]], "relaxed_in": "r²SCAN+rVV10", "starting_structure": "a measured one from the Crystallography Open Database"}, "ground_state": {"method": "r²SCAN+rVV10", "program": "our DFT code", "energy_above_hull_meV_per_atom": 7, "magnetic_order": "none"}, "notes_on_the_results": {"notes": ["Aligned by the mean electrostatic potential, HSE06's valence-band top lies 0.16 eV below r²SCAN+rVV10's, and its conduction-band bottom 0.06 eV below r²SCAN+rVV10's, whose gap is 0.52 eV with the supercell's settings. These values leave out spin–orbit coupling, which narrows the ground state's gap by 0.12 eV. Unless it is said below, a deep level stays put while those edges move, so its depth changes by that edge's shift.", "The level (+1/0) is shallow: no deeper state of its electron was found by a search that began in PBEsol, and a hydrogen-like model with a calculated band mass of 0.22 free-electron masses binds it by under 0.01 eV.", "At a charge of +1, it has 6 Mg at 2.93 to 2.95 Å and 6 Sb at 3.17 to 3.26 Å.", "From its element at 0 K, whatever else that would form, it costs 0.84 eV less.", "The remaining notes are on the crystal's structure and ground state.", "The crystal lies 7 meV per atom above another structure of this formula, one from the Materials Project in space group Ia-3."]}, "run_times": {"this_property": ["Our DFT code, r²SCAN single point, 2 runs (5 atoms): 3 s (100 k-points) and 4 s (320 k-points) on 4 vCPUs (AMD EPYC).", "Our DFT code, r²SCAN single point with band energies, 4 runs (5 atoms): from 4 s (240 k-points, bands at 12 k-points) to 7 s (240 k-points, bands at 118 k-points) on 4 vCPUs (AMD EPYC), summing to 23 s.", "Our DFT code, HSE06 single point with band energies (5 atoms, 144 k-points, bands at 2 k-points): 33 s on 16 vCPUs (AMD EPYC).", "Our DFT code, r²SCAN DFPT Γ-point phonons, permittivity and Born charges with their ground state (5 atoms, 144 k-points, 1,152-point k-mesh for the density and further k-points of its own for the field's response): 46 s on 16 vCPUs (AMD EPYC).", "pydefect, finite-size charge corrections, 8 runs: 2 to 3 s each on 4 vCPUs (AMD EPYC), summing to 21 s.", "Its runs, timed or not, include those on the perfect crystal, and any on an element, but not those behind its hull of competing phases."]}}